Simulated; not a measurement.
{"material": "amorphous La₄₆Si₃₅Ti₁₉ oxide", "nominal_atomic_percent": {"La": 16.61, "O": 63.9, "Si": 12.64, "Ti": 6.86}, "how_its_cells_were_made": "The learned potential PET-MAD-S 1.6 cooled 6 melts of about 99 atoms (starting temperature 3700 to 4000 K) at 80 to 88 K/ps, with its pressure corrected to DFT's, to 45% of their starting temperature, and then to 300 K in a few ps. VASP, in r²SCAN+rVV10 without spin, then relaxed each glass's atoms and volume at 0 K. Springs kept the hot anions from pairing. So fast a quench leaves more disorder than a real glass has, and the composition may really crystallise or unmix.", "cell": "Number 6 of 6. One cell's values scatter about the glass's.", "atoms_in_the_cell": {"La": 16, "O": 62, "Si": 12, "Ti": 7}, "structure": {"method": "A learned potential's quench, last relaxed in r²SCAN+rVV10 by our DFT code.", "cubic_cell_side_angstrom": 11.073, "positions_angstrom": {"La": [[0.77, 6.3, 8.97], [6.69, 3.33, 8.03], [9.87, 9.22, 3.45], [4.18, 2.79, 10.94], [7.83, 7.68, 9.83], [3.16, 3.59, 6.96], [4.22, 7.09, 0.45], [5.66, 7.08, 5.35], [8.22, 4.67, 3.45], [0.42, 6.47, 1.62], [1.99, 10.27, 0.99], [0.15, 1.75, 9.72], [10.07, 9.55, 7.3], [6.91, 10.38, 1.54], [1.35, 0.68, 4.65], [5.51, 0.05, 6.35]], "O": [[8.46, 7.4, 7.59], [0.59, 2.82, 5.59], [0.52, 2.55, 2.91], [1.67, 2.28, 0.48], [4.32, 4.83, 1.28], [11.07, 10.72, 10.68], [5.8, 8.95, 6.34], [7.53, 8.75, 3.12], [10.4, 8.32, 9.71], [4.51, 4.22, 9.1], [5.07, 2.54, 6.86], [2.95, 3.6, 4.47], [6.64, 0.93, 8.26], [2.8, 10.78, 3.1], [8.93, 6.71, 2.21], [4.12, 2.43, 2.43], [3.9, 8.74, 4.19], [10.87, 10.3, 5.25], [8.18, 3.99, 1.02], [9.31, 2.58, 3.98], [5.47, 6.71, 9.46], [2.52, 1.95, 8.78], [8.78, 9.35, 0.49], [3.74, 10.66, 8.39], [2.94, 0.85, 6.36], [5.9, 9.98, 9.88], [0.93, 0.08, 8.0], [5.75, 3.86, 3.64], [6.48, 2.94, 10.44], [3.37, 9.02, 10.4], [10.9, 5.32, 3.89], [0.29, 3.71, 8.3], [6.68, 7.66, 0.85], [5.25, 5.47, 7.06], [1.36, 7.68, 4.21], [6.76, 1.87, 1.75], [9.24, 1.71, 1.02], [0.65, 7.69, 7.0], [3.64, 6.19, 3.79], [6.75, 1.79, 4.91], [7.72, 5.68, 5.59], [10.07, 5.49, 6.69], [8.3, 9.96, 8.91], [9.02, 2.59, 6.76], [9.51, 5.75, 10.36], [9.04, 3.04, 10.02], [0.07, 0.03, 2.58], [5.32, 0.06, 3.7], [3.0, 6.1, 8.27], [10.85, 4.05, 0.74], [3.95, 0.41, 10.92], [0.08, 8.73, 1.2], [1.49, 5.23, 5.83], [1.88, 4.46, 2.27], [8.62, 0.21, 3.41], [7.58, 0.73, 10.69], [1.77, 6.29, 10.95], [9.68, 7.54, 5.28], [4.72, 9.47, 1.78], [2.54, 7.89, 2.02], [6.52, 6.33, 3.12], [8.29, 10.89, 6.15]], "Si": [[4.56, 5.76, 8.51], [1.02, 3.28, 1.54], [4.22, 10.04, 3.19], [7.74, 2.35, 0.28], [8.86, 6.54, 6.31], [2.85, 7.59, 3.57], [4.25, 10.27, 9.9], [7.42, 7.35, 2.27], [10.3, 9.32, 10.99], [7.17, 10.99, 9.35], [2.48, 0.57, 7.9], [9.37, 4.3, 11.02]], "Ti": [[10.48, 3.64, 6.76], [0.45, 6.7, 5.55], [4.06, 4.35, 2.98], [5.7, 2.04, 3.22], [8.42, 1.27, 5.18], [9.88, 1.36, 2.63], [1.17, 4.09, 4.26]]}}, "density": {"method": "The volume that VASP's r²SCAN+rVV10 gave after the learned potential's quench.", "known_error": "It was 4% from the measured density (root mean square) in 45 oxide glasses and dense films.", "g_per_cm3": 4.75}, "thermal_conductivity": {"method": "Calculated by the harmonic theory of Allen and Feldman, in r²SCAN+rVV10 without spin, by our plane-wave PAW DFT code. That relaxed the cell's atoms again at its volume, to 0.003 eV/Å, and found its force constants by perturbation theory, at 500 eV and Γ. They were interpolated to 4×4×4 wavevectors, with the long-ranged forces of the Born charges. A mode's diffusivity sums its couplings to the others by the heat flux, and we gave that sum's delta function a Gaussian's standard deviation of 1.2 meV, which is four spacings of the lower half of the modes. The modes have Bose–Einstein statistics, and the structure is frozen at every temperature. Anharmonicity, the long free paths of sound waves, any electrons' heat and a film's interfaces are left out.", "known_error": "It usually reads low, and it failed its check on films. For about 55 bulk oxide glasses at room temperature, it gave a median 0.8 of the measured value, and 0.65 to 1.1 for eight in ten. About a quarter of those were measured as diffusivities, which we multiplied by our own heat capacities. For 19 oxide and nitride films the median was 0.8 too, but that range was 0.5 to 1.6, and it predicted the changes between one laboratory's films no better than assuming none. In–Zn and In–Ga–Zn oxides read 0.45 to 0.75, and no oxide of Hf or Zr could be checked. Other temperatures are nearly unchecked, and the cold values can be much lower still, as Si₃N₄'s was at 100 K.", "at_300_k_w_per_m_k": 0.655, "along_x_y_and_z_at_300_k_w_per_m_k": [0.686, 0.664, 0.616], "by_temperature_w_per_m_k": {"100 K": 0.363, "150 K": 0.478, "200 K": 0.557, "250 K": 0.614, "300 K": 0.655, "400 K": 0.709, "500 K": 0.74, "600 K": 0.759}}, "dielectric_response": {"method": "Perturbation theory in r²SCAN+rVV10 by our DFT code, on a shifted 2×2×2 mesh, with the ions' part from the harmonic modes at Γ. One soft mode can dominate that part in a cell.", "known_error": "These weren't themselves checked against measurements. In 356 oxide cells both constants were a median 2% above those of a method in VASP, whose static constant erred by about 25% against measured oxides. That one was 1.6 to 1.8 times too high for five of nine films with much La or Zr, and only 0.4 to 0.6 of the four highest measured constants, those of Nb₂O₅, SrTa₂O₆, LaLuO₃ and a bismuth borate.", "electronic_dielectric_constant": 3.66, "static_dielectric_constant": 16.2, "mean_born_charges_e": {"La": 4.14, "O": -2.18, "Si": 3.32, "Ti": 4.17}}, "run_times": ["r²SCAN+rVV10 relaxation, perturbation theory with a field and Allen–Feldman sums in our DFT code (97 atoms): 548 s on 16 vCPUs (AMD EPYC)."]}